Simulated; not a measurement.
{"formula": "Sb2O3", "space_group": "Pccn", "property": "Seebeck coefficient against doping and temperature", "of": {"carriers": "holes"}, "method": {"name": "Boltzmann equation at a constant relaxation time, on r²SCAN's bands with spin–orbit coupling", "program": "The DFT code and BoltzTraP2 26.3.1", "known_error": "In our only tests with gaps over 1 eV in r²SCAN, on three oxides and TiCoSb, whose gaps reach 2.2 eV, it fell short of all 14 measured coefficients, typically by a third. Our checks add no k-points between the lines that a note describes, so a value can occasionally be off by several times what they show, above all where many bands cross near an edge, as in a supercell."}, "notes": ["Each mass is that of one parabolic band with as many holes and the same conductivity or Seebeck coefficient.", "The values without an axis are for grains of all orientations side by side.", "While one sign of carrier conducts, the coefficient depends on how the relaxation time changes with energy, and not on its length. The second set of values has scattering in proportion to the density of states, which in doped crystals missed measurements by more, nearly always falling short, and sometimes had the wrong sign.", "Doping only moves the Fermi level in the static crystal's bands, which is crude at 10²¹ per cm³. Phonon drag and polarons are left out, and whether the crystal can be so doped or so heated isn't calculated.", "The remaining notes are on the crystal's structure and ground state.", "The gap in r²SCAN is typically 20 to 30% too narrow, by our tests."], "structure": {"cell": {"a": 5.029, "b": 12.519, "c": 5.438}, "sites": [["Sb", "8e", 0.0465, 0.1274, 0.1786], ["O", "4c", 0.25, 0.25, 0.0247], ["O", "8e", 0.152, 0.0592, 0.8567]], "relaxed_in": "r²SCAN", "starting_structure": "a measured one from the Crystallography Open Database"}, "values": {"net_doping_per_cm3": [1e+18, 1e+19, 1e+20, 1e+21], "seebeck_coefficient_microvolt_per_K": {"300 K": [511, 315, 141, 61], "600 K": [624, 427, 240, 108], "900 K": [697, 500, 307, 145]}, "seebeck_coefficient_with_scattering_by_density_of_states_microvolt_per_K": {"300 K": [453, 258, 85, 16], "600 K": [546, 348, 160, 49], "900 K": [611, 413, 222, 82]}, "seebeck_coefficient_by_axis_microvolt_per_K": {"a": {"300 K": [517, 322, 148, 59], "600 K": [631, 434, 246, 108], "900 K": [701, 504, 310, 145]}, "b": {"300 K": [498, 302, 124, 27], "600 K": [590, 393, 203, 71], "900 K": [656, 459, 266, 118]}, "c": {"300 K": [526, 330, 159, 81], "600 K": [658, 461, 274, 128], "900 K": [728, 530, 336, 158]}}, "conductivity_over_relaxation_time_1e18_per_ohm_m_s": {"300 K": [0.022, 0.22, 2.0, 13], "600 K": [0.018, 0.18, 1.7, 13], "900 K": [0.015, 0.15, 1.5, 13]}, "conductivity_over_relaxation_time_by_axis_1e18_per_ohm_m_s": {"a": {"300 K": [0.02, 0.2, 1.9, 13], "600 K": [0.017, 0.17, 1.6, 13], "900 K": [0.015, 0.15, 1.4, 12]}, "b": {"300 K": [0.03, 0.29, 2.5, 9.5], "600 K": [0.02, 0.2, 1.8, 9.0], "900 K": [0.014, 0.14, 1.3, 8.5]}, "c": {"300 K": [0.017, 0.17, 1.7, 17], "600 K": [0.017, 0.17, 1.7, 17], "900 K": [0.017, 0.17, 1.7, 17]}}, "fermi_level_below_the_valence_band_top_eV": {"300 K": [-0.09, -0.03, 0.05, 0.22], "600 K": [-0.24, -0.12, 0.01, 0.2], "900 K": [-0.43, -0.25, -0.06, 0.17]}, "conductivity_mass_in_electron_masses": {"300 K": [1.3, 1.3, 1.4, 2.1], "600 K": [1.6, 1.6, 1.7, 2.2], "900 K": [1.9, 1.9, 1.9, 2.2]}, "seebeck_mass_in_electron_masses": {"300 K": [1.1, 1.2, 1.2, 2.1], "600 K": [1.4, 1.4, 1.5, 2.0], "900 K": [1.6, 1.6, 1.7, 1.9]}, "highest_power_factor_over_relaxation_time_1e10_W_per_m_K2_s": {"300 K": 4.9, "600 K": 15, "900 K": 26}, "doping_at_that_power_factor_per_cm3": {"300 K": 1e+21, "600 K": 1e+21, "900 K": 1e+21}, "seebeck_coefficient_at_that_power_factor_microvolt_per_K": {"300 K": 61, "600 K": 108, "900 K": 145}, "with_a_coefficient_of_at_least_100_microvolt_per_K": {"highest_power_factor_over_relaxation_time_1e10_W_per_m_K2_s": {"300 K": 4.0}, "doping_at_that_power_factor_per_cm3": {"300 K": 1e+20}, "seebeck_coefficient_at_that_power_factor_microvolt_per_K": {"300 K": 134}}, "gap_of_these_bands_eV": 2.65}, "ground_state": {"method": "r²SCAN", "program": "dft", "energy_above_hull_meV_per_atom": 0, "magnetic_order": "none"}, "notes_on_the_results": {"notes": ["The bands have a gap of 2.65 eV, against a gap of 2.66 eV without spin–orbit coupling.", "The sums count the calculated bands' states within 1.2 eV of the band edges, with BoltzTraP2's limit on the Fermi function's argument (fd._FD_XMAX) set to 60. For the second set, our script finds the mean squared velocity at each energy in bins of 0.005 meV, on up to eight randomly shifted k-meshes.", "BoltzTraP2 interpolated the bands from 450 k-points that symmetry leaves distinct, and misses further points near the edges by about 1 meV. The crystal's lattice planes lie up to 12.5 Å apart, so each k-point near a band edge was put on a line of 16 across the zone, at right angles to those planes. As a check, the sums were repeated with lines of half as many, and with a Fourier series that is smoother from one line to the next, each time with other random shifts. That changes the given tables of Seebeck coefficients and conductivities by 4% or less, with a coefficient's size taken as at least 86 μV/K and at most 500.", "The highest power factor is sought among the dopings of 10¹⁷ to 10²¹ per cm³ that give the coefficient the carriers' own sign, and leave the Fermi level within 0.5 eV of the gap. At 300, 600 and 900 K it is still rising at one of those limits. At 300 K its coefficient is under 100 μV/K in size, so the carriers' own conduction of heat would leave a poor thermoelectric."]}, "run_times": {"this_property": ["r²SCAN+SOC single point with band energies, 3 runs (20 atoms, 36 k-points): from 28 s (bands at 29 k-points) to 57 s (bands at 62 k-points) on 16 vCPUs (AMD EPYC), summing to 1.9 min.", "r²SCAN+SOC single point with band energies, 2 runs (20 atoms, 36 k-points, bands at 176 k-points): 2.2 to 3.1 min each on 16 vCPUs (Intel Xeon).", "BoltzTraP2, band interpolation and Boltzmann transport, 3 runs (20 atoms, 11 bands): from 11 s (244 irreducible k-points) to 14 s (450 irreducible k-points) on 4 vCPUs (AMD EPYC), summing to 37 s.", "Together these used 2.0 vCPU-hours."]}}